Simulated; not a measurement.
{"formula": "NaLi2NpBr8", "space_group": "P-1", "property": "relaxed structure and formation energy", "method": {"name": "r²SCAN+U (U = 1 eV on Np)", "program": "dft", "known_error": "On 18 oxides and halides of Np and Pu in our tests, each left out of the fit of its elements' energies, it missed measured formation enthalpies by 0.04 eV per atom on average, but, partly against estimated enthalpies, it put some halides 0.05 to 0.27 too low."}, "notes": ["A learned potential took the relaxation's first steps, and DFT finished it. No distortion of lower symmetry was looked for, except any that an order of spins or orbitals brings, so the crystal may be unstable against one.", "The values with spin–orbit coupling rest on a further run, with no atom moved and the spins started along c. All the others leave it out.", "The hull is built from a list of measured and predicted phases of these elements, in the same method. Most of those were relaxed by a learned potential and then loosely by DFT, which in a few left the potential's cell as it was.", "The energies of the metals with a U, and of O₂, F₂ and Cl₂, each have a shift that is fitted to measured formation enthalpies.", "In our tests on halides, partly against estimated enthalpies, the method favoured trivalent Np too much, by up to 0.25 eV per atom, which bears on the energy above the hull.", "A label such as Br1 counts that element's sites, in the structure's order.", "The formation energy is relative to bcc Na, bcc Li, Np's fitted energy and solid Br₂.", "Our list of phases has no other structure of this formula, so none was compared.", "The moments on neptunium are the spins alone, without the orbital moment, which opposes the spin and is usually as large or larger. The real moments on neptunium, and their order, may be quite different, or they may vanish.", "Neptunium has no stable isotope, so this crystal is radioactive.", "Its gap is called direct or indirect in the zone of the magnetic cell, which is twice as large as the crystal's primitive cell and folds its bands.", "The formation energy isn't corrected for spin–orbit coupling.", "In our tests on NpO₂ and PuO₂, the gap in r²SCAN+U was 0.9 to 1.4 eV too narrow (against the measured gaps in McCleskey et al., J. Appl. Phys. 113, 013515, 2013).", "r²SCAN+U can choose the wrong magnetic order, or give one to a crystal that really has none."], "caution": "Some of these results are doubtful; see the notes after them.", "structure": {"cell": {"a": 6.687, "b": 6.99, "c": 8.594, "alpha": 74.37, "beta": 92.62, "gamma": 79.01}, "sites": [["Na", "1a", 0, 0, 0], ["Li", "2i", 0.4516, 0.3615, 0.1607], ["Np", "1b", 0, 0, 0.5], ["Br", "2i", 0.0999, 0.2524, 0.2189], ["Br", "2i", 0.1473, 0.2148, 0.6751], ["Br", "2i", 0.3677, 0.7458, 0.5414], ["Br", "2i", 0.4016, 0.7364, 0.072]], "relaxed_in": "r²SCAN+U (U = 1 eV on Np)", "before_relaxation": {"source": "a calculated one from the Alexandria database", "space_group": "P-1", "cell": {"a": 6.877, "b": 7.398, "c": 8.982, "alpha": 70.84, "beta": 88.28, "gamma": 76.9}, "sites": [["Na", "1a", 0, 0, 0], ["Li", "2i", 0.4646, 0.363, 0.1642], ["Np", "1b", 0, 0, 0.5], ["Br", "2i", 0.1299, 0.2195, 0.2233], ["Br", "2i", 0.1362, 0.2017, 0.6549], ["Br", "2i", 0.3546, 0.7361, 0.5551], ["Br", "2i", 0.378, 0.7273, 0.0605]]}}, "values": {"formation_energy_eV_per_atom": -1.466, "energy_above_hull_meV_per_atom": 105, "band_gap_eV": 0.46, "gap_is_direct": false, "least_direct_gap_eV": 0.49, "density_g_per_cm3": 4.01, "volume_Å3_per_atom": 31.48, "magnetic_order": "antiferromagnetic", "kind_of_order_is_decided_in_this_method": true, "net_moment_μB_per_formula_unit": 0.0, "band_gap_with_spin_orbit_eV": 0.46, "dimensions_of_bonding": 3, "is_polar": false, "nearest_neighbours_Å": {"Li–Br": 2.47, "Np–Br": 2.67, "Na–Br": 2.89}, "neighbours": {"Na": "6 Br (2 at 2.89, 2 at 3.04 and 2 at 3.09 Å) [NaBr₆ octahedron, angles 78 to 102°]", "Li": "4 Br at 2.47 to 2.64 Å [LiBr₄ tetrahedron, angles 100 to 126°]", "Np": "6 Br (2 at 2.67, 2 at 2.69 and 2 at 2.77 Å) [NpBr₆ octahedron]", "Br1": "1 Li at 2.64 Å, 1 Np at 2.77 Å and 1 Na at 3.04 Å", "Br2": "1 Np at 2.67 Å and 1 Na at 3.09 Å", "Br3": "1 Li at 2.63 Å and 1 Np at 2.69 Å", "Br4": "2 Li at 2.47 and 2.48 Å (77° apart) and 1 Na at 2.89 Å"}, "shortest_distances_of_other_pairs_Å": {"Li–Li": 3.09}, "lowest_mixture_of_other_formulas": [{"formula": "Li2NpBr6", "space_group": "P-31c", "share_of_atoms": 0.75, "formation_energy_eV_per_atom": -1.693, "structure_is_by_analogy": true}, {"formula": "NaBr", "space_group": "Fm-3m", "share_of_atoms": 0.15, "formation_energy_eV_per_atom": -1.807, "structure_is_from": "the Materials Project"}, {"formula": "NaBr11", "space_group": "P-1", "share_of_atoms": 0.1, "formation_energy_eV_per_atom": -0.305, "structure_is_by_analogy": true}], "energy_above_that_mixture_meV_per_atom": 105}, "notes_on_the_results": {"notes": ["Through its 6 Br, Na shares edges with 2 Np, and corners with 6 Li. Through its 4 Br, Li shares an edge with 1 Li, and corners with 3 Na and 2 Np. Through its 6 Br, Np shares edges with 2 Na, and corners with 4 Li.", "Occupations of the f shells' natural orbitals, out of 1 for each spin, with U = 1 eV on Np: Np, majority 1.00 × 2, 0.63, 0.34, 0.16, 0.10, 0.07 and minority 0.14, 0.12 × 2, 0.06, 0.05, 0.03, 0.00. These 5f orbitals are found without spin–orbit coupling, which would mix them, so the real states are combinations of them.", "The electrons with a U may settle in several states, and this is the lowest that a search found in this cell.", "Spin–orbit coupling changes the gap by at most a third, and on average narrows the direct gaps by under a third of the least one, so the bands are taken not to be inverted by it."]}, "run_times": {"relaxation_and_ground_state": ["The learned potential PET-OMat, first guess at the structure, which DFT may not use (12 atoms): 10 s on 4 vCPUs (AMD EPYC).", "r²SCAN+U single point, 3 runs (12 atoms): from 44 s (64 k-points, light settings) to 2.3 min (24 k-points, spin-polarised) on 4 vCPUs (Intel Xeon), summing to 4.5 min.", "r²SCAN+U single point, 20 runs (spin-polarised): from 32 s (12 atoms, 72 k-points, light settings) to 2.9 min (24 atoms, 32 k-points, light settings) on 16 vCPUs (Intel Xeon), summing to 28 min.", "r²SCAN+U search for the lowest filling of the orbitals, 2 runs (spin-polarised, light settings): 82 s (12 atoms, 8 k-points) and 1.7 min (24 atoms, 4 k-points) on 4 vCPUs (Intel Xeon).", "r²SCAN+U relaxation, 4 runs (spin-polarised): from 2.4 min (12 atoms, 64 k-points, 2 steps) to 8.0 min (24 atoms, 24 k-points, 11 steps) on 16 vCPUs (Intel Xeon), summing to 20 min.", "r²SCAN+U single point with band energies, 3 runs (24 atoms, spin-polarised): from 88 s (18 k-points, bands at 15 k-points) to 2.7 min (60 k-points, bands at 112 k-points) on 16 vCPUs (Intel Xeon), summing to 6.6 min.", "r²SCAN+U+SOC single point with band energies (24 atoms, 18 k-points, bands at 15 k-points): 10 min on 16 vCPUs (Intel Xeon).", "r²SCAN+U+SOC single point with band energies (24 atoms, 18 k-points, with a search for the band edges over many further k-points): 55 min on 32 vCPUs (Intel Xeon).", "Together these used 47 vCPU-hours."]}}